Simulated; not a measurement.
{"fragment": "HfBr3", "formula": "HfBr3", "face": "HfN(100)", "about": "Part of a network of reactions for the thermal atomic layer deposition of HfN on itself. The slab was cut from the crystal at rev-vdW-DF2's lattice (a = 4.529 Å), and is 6.9 Å thick, with its lowest 50% of atoms held and Hf and N outermost. In rev-vdW-DF2 it had the lowest surface energy of 6 endings with the film's own formula, of 6 low-index faces that aren't polar, each in its smallest cell. In rev-vdW-DF2's tests of this slab with Cl, CO and an adatom, a finer k-mesh than the energies' moved an energy of adsorption by up to 0.02 eV (1.1%), a wider cell (where the site was the same) by 0.01 eV (0.6%), and more held layers by 0.07 eV (3.0%), where the percentages are of those energies' mean size. Its low work function can bring the program's warning of density in the vacuum, but 7.5 Å more vacuum moved the energies of NH₃, NH₂ and Br by at most 0.001 eV (0.1% of their binding). Vibrations are taken on a rigid slab, so by the reduced mass the stretch of a bond to one of its N, other than H's, can be a quarter or more too low.", "method": "Plane-wave PAW DFT. rev-vdW-DF2 made the structures and vibrations, from starts that learned potentials proposed, and r²SCAN+rVV10, optB88-vdW and RPBE are single points on those structures. optB88-vdW is close kin to rev-vdW-DF2, so their agreement shows little, and RPBE has no dispersion, so it binds large fragments too weakly. A star marks what is adsorbed. Each fragment is alone in its cell on a clean face, where a film that grows is crowded and rough. Energies are electronic, with no zero-point energy unless they say so. The slab is Hf40N40, with its lowest 40 atoms held, in a cell of 1.03 nm² by 25 Å, with a dipole correction. Its k-mesh is 2×2 shifted for structures and 3×3 for energies, which are extrapolated from a Gaussian smearing of 0.2 eV. Each energy had a search for lower electronic states. rev-vdW-DF2's also tested for a magnet, and the other methods have spin only where it found one. Free molecules and solids were relaxed in rev-vdW-DF2 too, in cells and meshes of their own, and each method has one cutoff for them and the slab. Atoms count as bonded within 1.22 times the sum of their covalent radii plus 0.1 Å, and hollows of different stacking aren't told apart. Wavenumbers are with the slab held still, so by the reduced mass the stretch of a bond to one of its atoms is too low, by up to about half where that atom is much the lighter.", "search": "The learned potential PET-MAD relaxed 112 starts, which were made by docking it at random sites. It then tried 64 changes to the lowest. Another learned potential relaxed 144 more starts. DFT relaxed 3 of the proposed structures.", "known_errors": ["Against 9 binding energies of H, O and small molecules on Ru, Rh and Ir, derived from measurements, the mean absolute error was 0.33 eV (29% of the mean size) in rev-vdW-DF2, 0.49 (43%) in r²SCAN+rVV10, 0.33 (29%) in optB88-vdW and 0.29 (25%) in RPBE. In rev-vdW-DF2, all of them were too strong. RPBE's error is mostly that of NH₃ and two alkanes, which it binds too weakly or not at all. In rev-vdW-DF2, 7 differences between them of over 0.2 eV (0.61 on average) were 25% off, and 100% had the right sign. So rev-vdW-DF2 missed our pass mark (0.2 eV and 25%, with differences under 50% off and 85% right in sign). Trends between faces are barely tested. No measured case had a halogen, a precursor or a large ligand, or was on Mo or a compound.", "In all 26 whole reactions that were checked against tabulated enthalpies (of metal halides, carbonyls and RuO₄), all four methods put the way from the gaseous precursor to the film too far uphill, by a mean 1.6 to 1.9 eV a molecule (47% to 57% of the mean size). Their spread doesn't show this error, and how it's shared among the steps is unknown.", "A random 75 early fragments were searched again, about three times as hard and from another seed. In rev-vdW-DF2 that found a state over 0.1 eV lower (3% of a mean formation energy) in 6 of them, by at most 0.8 eV. The larger ones among them had had about 50 to 65 starts on PET-MAD, where later ones have 112."], "adsorption_energy_eV": {"reaction": "HfBr3(g) → HfBr3*", "unpaired_electrons_in_the_gas": 1, "rev-vdW-DF2": -4.22, "r²SCAN+rVV10": -4.75, "optB88-vdW": -4.35, "RPBE": -2.66, "range": "2.09 eV, 52% of their mean size (0.53 eV without RPBE)", "signs": "agree"}, "formation_energy_eV": {"reaction": "Hf(solid) + 3 HBr(g) → HfBr3* + 1.5 H2(g)", "rev-vdW-DF2": -6.74, "r²SCAN+rVV10": -7.58, "optB88-vdW": -7.11, "RPBE": -5.4, "range": "2.18 eV, 33% of their mean size (0.84 eV without RPBE)", "signs": "agree"}, "desorption": {"about": "Whole, by detailed balance with an ideal gas, assuming that every collision sticks with no barrier, on 15 sites a nm². It may react sooner. The adsorbate's atoms vibrate harmonically on a rigid slab, with imaginary modes and those under 50 cm⁻¹ raised to that, which understates the entropy of what is loosely bound.", "°C": [200, 300, 400], "rev-vdW-DF2_zero_point_change_on_adsorbing_eV": 0.02, "free_energy_of_adsorption_at_10_Pa_eV": {"rev-vdW-DF2": [-2.77, -2.48, -2.19], "r²SCAN+rVV10": [-3.3, -3.01, -2.72], "optB88-vdW": [-2.89, -2.6, -2.32], "RPBE": [-1.2, -0.91, -0.63]}, "log10_rate_constant_per_s": {"rev-vdW-DF2": [-25.9, -18.2, -12.9], "r²SCAN+rVV10": [-31.5, -22.9, -16.8], "optB88-vdW": [-27.2, -19.3, -13.8], "RPBE": [-9.2, -4.5, -1.2], "range": [22.3, 18.4, 15.6], "range_without_RPBE": [5.6, 4.7, 3.9]}}, "in_rev-vdW-DF2": {"bonded": "Hf to 4 Hf and 1 N; Br to 1 Hf (×3)", "bonds_to_the_slab_Å": {"Hf1–N(s)": [2.1], "Hf1–Hf(s)": [3.12, 3.15, 3.15, 3.16], "Br2–Hf(s)": [2.8], "Br3–Hf(s)": [2.76], "Br4–Hf(s)": [2.8]}, "own_bonds_Å": {"Hf1–Br2": 2.62, "Hf1–Br3": 2.72, "Hf1–Br4": 2.62}, "bader_charge_e": -0.58, "bader_charges_e": {"Hf1": 1.41, "Br2": -0.66, "Br3": -0.66, "Br4": -0.66}, "work_function_eV": {"clean": 2.87, "with_it": 3.6}, "d_band_centre_of_the_bonded_atoms_when_clean_eV": 1.44, "moment_of_the_cell_μB": 0.8, "largest_move_of_a_slab_atom_Å": 0.14, "wavenumbers_cm-1": "44 44 54 68 72 103 107 112 144 155 183 200", "poses_and_their_eV_above_it_on_the_structures_mesh": [["Hf to 4 Hf and 1 N; Br to 1 Hf (×3)", 0.0], ["Hf to 4 Hf and 1 N; Br to 1 Hf (×2)", 0.33]], "structure_Å": "Hf1 0.00 0.00 2.10; Br2 1.00 2.34 2.75; Br3 2.36 -1.18 2.74; Br4 -1.26 -2.21 2.75; Hf(s) 2.10 -1.05 -0.01; Hf(s) -1.01 -2.08 -0.04; Hf(s) 1.06 2.05 -0.03; Hf(s) -2.04 1.02 -0.03; N(s) 0.03 -0.02 0.00"}, "run_times": ["a search for a fragment's poses with the learned potential PET-MAD (84 atoms): 409 s on 16 vCPUs (AMD EPYC).", "relaxations with a learned potential, and not DFT (84 atoms): 13 s on one shared H100.", "rev-vdW-DF2 relaxation of a slab, 4 runs (80 to 84 atoms): 41 to 356 s each on 16 vCPUs (AMD EPYC).", "rev-vdW-DF2 single point on a slab, with a search for lower electronic states, 3 runs (80 to 84 atoms): 50 to 1,535 s each on 16 vCPUs (AMD EPYC, Intel Xeon).", "r²SCAN+rVV10 single point on a slab, with a search for lower electronic states, 2 runs (80 to 84 atoms): 185 to 982 s each on 16 vCPUs (AMD EPYC).", "optB88-vdW single point on a slab, with a search for lower electronic states, 2 runs (80 to 84 atoms): 68 to 628 s each on 16 vCPUs (AMD EPYC, Intel Xeon).", "RPBE single point on a slab, with a search for lower electronic states, 2 runs (80 to 84 atoms): 60 to 1,322 s each on 16 vCPUs (AMD EPYC, Intel Xeon).", "rev-vdW-DF2 force constants of an adsorbate by finite differences in the DFT code (84 atoms): 2,123 s on 16 vCPUs (AMD EPYC)."]}